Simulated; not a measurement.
{"formula": "BeAl2SiN4", "space_group": "I-42m", "property": "Seebeck coefficient against doping and temperature", "of": {"carriers": "electrons"}, "method": {"name": "Boltzmann equation at a constant relaxation time, on HSE06's bands with spin–orbit coupling, as our own script fitted them to its levels and r²SCAN's", "program": "The DFT code and BoltzTraP2 26.3.1", "known_error": "In our only tests with gaps over 1 eV in r²SCAN, on three oxides and TiCoSb, whose gaps reach 2.2 eV, it fell short of all 14 measured coefficients, typically by a third."}, "notes": ["BoltzTraP2 interpolated the bands from 519 k-points that symmetry leaves distinct, and misses further points near the edges by about 1 meV.", "Each mass is that of one parabolic band with as many electrons and the same conductivity or Seebeck coefficient.", "The values without an axis are for grains of all orientations side by side.", "While one sign of carrier conducts, the coefficient depends on how the relaxation time changes with energy, and not on its length. The second set of values has scattering in proportion to the density of states, which in doped crystals missed measurements by more, nearly always falling short, and sometimes had the wrong sign.", "Doping only moves the Fermi level in the static crystal's bands, which is crude at 10²¹ per cm³. Phonon drag and polarons are left out, and whether the crystal can be so doped or so heated isn't calculated.", "The remaining notes are on the crystal's structure and ground state.", "The gap in r²SCAN is typically 20 to 30% too narrow, by our tests."], "caution": "Some of these results are doubtful; see the notes after them.", "values": {"net_doping_per_cm3": [1e+18, 1e+19, 1e+20, 1e+21], "seebeck_coefficient_microvolt_per_K": {"300 K": [-368, -181, -72, null], "600 K": [-476, -284, -139, null], "900 K": [-556, -361, -193, null]}, "seebeck_coefficient_with_scattering_by_density_of_states_microvolt_per_K": {"300 K": [-318, -139, -9, null], "600 K": [-404, -211, -54, null], "900 K": [-461, -266, -100, null]}, "seebeck_coefficient_by_axis_microvolt_per_K": {"a": {"300 K": [-367, -181, -68, null], "600 K": [-472, -280, -133, null], "900 K": [-549, -354, -186, null]}, "c": {"300 K": [-370, -183, -83, null], "600 K": [-488, -297, -156, null], "900 K": [-575, -380, -210, null]}}, "conductivity_over_relaxation_time_1e18_per_ohm_m_s": {"300 K": [0.077, 0.76, 7.4, null], "600 K": [0.075, 0.75, 7.3, null], "900 K": [0.073, 0.73, 7.1, null]}, "conductivity_over_relaxation_time_by_axis_1e18_per_ohm_m_s": {"a": {"300 K": [0.088, 0.88, 8.2, null], "600 K": [0.085, 0.85, 7.9, null], "900 K": [0.081, 0.8, 7.7, null]}, "c": {"300 K": [0.054, 0.54, 5.6, null], "600 K": [0.055, 0.55, 5.9, null], "900 K": [0.058, 0.58, 6.1, null]}}, "fermi_level_above_the_conduction_band_bottom_eV": {"300 K": [-0.04, 0.03, 0.19, null], "600 K": [-0.15, -0.02, 0.17, null], "900 K": [-0.28, -0.09, 0.13, null]}, "conductivity_mass_in_electron_masses": {"300 K": [0.37, 0.37, 0.38, null], "600 K": [0.38, 0.38, 0.39, null], "900 K": [0.39, 0.39, 0.4, null]}, "seebeck_mass_in_electron_masses": {"300 K": [0.38, 0.38, 0.53, null], "600 K": [0.44, 0.45, 0.59, null], "900 K": [0.54, 0.55, 0.65, null]}, "highest_power_factor_over_relaxation_time_1e10_W_per_m_K2_s": {"300 K": 5.6, "600 K": 19, "900 K": 37}, "doping_at_that_power_factor_per_cm3": {"300 K": 3e+20, "600 K": 4e+20, "900 K": 5e+20}, "seebeck_coefficient_at_that_power_factor_microvolt_per_K": {"300 K": -53, "600 K": -85, "900 K": -107}, "with_a_coefficient_of_at_least_100_microvolt_per_K": {"highest_power_factor_over_relaxation_time_1e10_W_per_m_K2_s": {"300 K": 2.7, "600 K": 19}, "doping_at_that_power_factor_per_cm3": {"300 K": 3e+19, "600 K": 3e+20}, "seebeck_coefficient_at_that_power_factor_microvolt_per_K": {"300 K": -103, "600 K": -101}}, "gap_of_these_bands_eV": 4.68}, "structure": {"cell": {"a": 4.22, "c": 8.446}, "sites": [["Be", "2a", 0, 0, 0], ["Al", "4d", 0, 0.5, 0.25], ["Si", "2b", 0, 0, 0.5], ["N", "8i", 0.2435, 0.2435, 0.3831]], "relaxed_in": "r²SCAN", "starting_structure": "a calculated one from the Alexandria database"}, "ground_state": {"method": "r²SCAN", "program": "dft", "energy_above_hull_meV_per_atom": 50, "magnetic_order": "none"}, "notes_on_the_results": {"notes": ["The bands are r²SCAN's, corrected by a fit to HSE06's own levels at 60 k-points. Near the edges the fit misses a point that is left out of it by about 1 meV, on average.", "The bands have a gap of 4.68 eV, against a gap of 4.03 eV in r²SCAN with spin–orbit coupling.", "Within 0.3 eV of their bottom, the conduction bands have minima at Γ (one valley) and at the zone-boundary point k = (0, 0, 1) (one valley, shared by 2 bands, 0.19 eV higher). Here k is in the reciprocal axes of the conventional cell. Valleys with a barrier of under 15 meV between them count as one.", "A null Seebeck coefficient at one doping is where the Fermi level would lie over 0.5 eV beyond the gap, which wasn't calculated.", "The highest power factor is sought among the dopings of 10¹⁷ to 10²¹ per cm³ that give the coefficient the carriers' own sign, and leave the Fermi level within 0.5 eV of the gap. At 300 and 600 K its coefficient is under 100 μV/K in size, so the carriers' own conduction of heat would leave a poor thermoelectric."]}, "run_times": {"this_property": ["r²SCAN+SOC single point with band energies, 3 runs (8 atoms, 128 k-points): from 10 s (bands at 66 k-points) to 15 s (bands at 214 k-points) on 16 vCPUs (AMD EPYC), summing to 38 s.", "r²SCAN+SOC single point with band energies, 2 runs (8 atoms, 128 k-points): 11 s (bands at 12 k-points) and 17 s (bands at 42 k-points) on 4 vCPUs (AMD EPYC).", "Gaussian-process model of a hybrid's correction to the bands, 3 runs: 3 to 4 s each on 4 vCPUs (Intel Xeon), summing to 11 s.", "HSE06+SOC single point with band energies, 2 runs (8 atoms, 75 k-points, light settings): 24 s (bands at 28 k-points) and 24 s (bands at 20 k-points) on 16 vCPUs (AMD EPYC).", "BoltzTraP2, band interpolation and Boltzmann transport (8 atoms, 14 bands, 519 irreducible k-points): 12 s on 4 vCPUs (Intel Xeon).", "BoltzTraP2, band interpolation and search for valleys (8 atoms, 14 bands, 519 irreducible k-points): 6 s on 4 vCPUs (Intel Xeon).", "Together these used 27 vCPU-minutes."]}}